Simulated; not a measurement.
{"film": "amorphous In–Ga–Zn oxide (In:Ga:Zn = 3:1:1)", "defect": "an oxygen vacancy", "method": "Plane-wave PAW DFT in VASP 6.6.1, with the potentials In_d, Ga_d_GW, Zn, O and H, at 450 eV, in a periodic amorphous cell of about 72 metal atoms, made self-consistent at the one k-point (¼, ¼, ¼). Each run begins with a rough one in PBEsol, which in a charged cell gives a BRMIX warning, as it starts from neutral atoms. Every run is a single point at a structure that r²SCAN relaxed in our DFT code, in a cell that a learned potential had quenched. A defect's structure is a minimum from a search about one site. It needn't be the lowest there, nor its charge the stable one. The cell has one defect for about 100 O, and a uniform background cancels any charge. Its O are matched to the perfect film's by the least movement, which also names any vacant site, and a distance from the defect is from the nearest of that site and its H. r²SCAN and LAK are meta-GGAs, and HSE06 is a screened hybrid. A quadrupole coupling, as NMR sees it, is C_Q = eQV_zz/h, where V_zz is the largest principal value in size of the electric field gradient at the nucleus, with the atoms at rest and no spin. η is that tensor's asymmetry, from 0 to 1, and near 1 the sign of C_Q means little. Q is 2.85783 for ²H, −25.58 for ¹⁷O, 772 for ¹¹⁵In, 107 for ⁷¹Ga and 122 for ⁶⁷Zn, in mb (Pyykkö, Mol. Phys. 116, 1328, 2018), the last good to 8%. The cores are frozen, so their polarisation is left out. The atoms described are any H, any hydroxyl's O, the nearest metal to any H on metal and, where electrons are trapped, the nearby metal or pair of metals whose spheres gain most s electrons in r²SCAN. Beside an H, those must also match the metals that hold the electrons in our DFT code. If that leaves no O or no metal, the most changed one is added, which is that within 4 Å whose 1s level the defect moves most, up or down. In, Ga and Zn count as bonded to O within 2.65, 2.35 and 2.5 Å, and to H within 2.45, 2.2 and 2.25, and H to O within 1.3.", "film's_making": "The film is modelled by 8 cubic, periodic and stoichiometric cells of 168 atoms, with no surface and no hydrogen of their own. A learned potential cooled each from a melt, at 10 K/ps from 1,900 to 700 K, at no pressure. r²SCAN relaxed the cells to zero pressure, though a cube keeps a shear stress of about 1 GPa, and aged them: it put a vacancy (neutral, and +2) or a proton at each O, or a hydride beside each metal atom, relaxed, undid that and relaxed again, and kept any form that was over 0.04 eV lower with no O–O or metal–metal bond. A wider search can still find lower ones. A sputtered or ALD film isn't made so, and its structure may differ.", "known_errors": "Against PySCF's r²SCAN with all electrons in 11 small molecules, the gradients at In, Ga and Zn were on average 10 to 12% too small with the usual potentials, and 2 to 4% with semicore ones, which free the next s and p shells. With either they were about 4% too small at O, and 3% too large at H. In four cells of amorphous InGaZnO₄, semicore potentials raised In's by 10%, Ga's by 9% and Zn's by 4%. No value here is corrected for that. In five defects' cells with the usual potentials, a cutoff of 600 eV or four k-points moved an element's in r²SCAN by under 1% on average. No larger cell was tried, and no second code has repeated a film.", "lab_check": "Against seven measured couplings of Zn, Ga and O in crystalline oxides and hydroxides, r²SCAN's median miss was 20%, which misses our bar of 15%, LAK's 20% and HSE06's 18%. r²SCAN's were 20 to 26% too small at three Ga, 43% at the one Zn, and up to 17% too large at three O. With semicore potentials, which we tried afterwards, its median miss was 18%. We found none at In or H, or in a film.", "series": "Quadrupole couplings: oxygen vacancies in amorphous In–Ga–Zn oxide (In:Ga:Zn = 3:1:1)", "cell": {"name": "cell 8, site 110", "atoms_with_no_defect": "In42 Ga14 Zn14 O98", "side_Å": 12.97, "film's_density_g/cm³": 6.27}, "charge": "0", "metals_about_the_vacant_site_in_the_perfect_film": "In2Zn2", "atoms_within_4_Å_of_the_defect_or_described_below,_by_their_numbers_in_this_cell,_xyz_in_Å": "the vacant site: 0.00 0.00 0.00; Zn 69: 1.02 -1.00 -0.14; Zn 64: -1.34 0.32 -0.47; In 33: 1.47 1.71 0.70; O 76: -2.10 0.16 1.52; In 19: -1.29 -1.82 1.39; O 125: 2.22 -0.21 1.41; O 96: 0.24 -2.78 0.37; O 82: -2.20 -1.76 -0.72; O 156: -2.07 2.26 -0.55; O 140: 0.40 1.90 2.49; O 135: 2.48 1.59 -1.17; O 144: 2.73 -1.27 -1.01; O 146: -2.38 0.30 -2.40; O 160: -0.23 -1.31 3.18; Zn 67: -0.70 -3.22 -1.50; In 31: -0.73 0.96 -3.48; O 162: 0.66 3.62 -0.12; In 39: -1.18 0.72 3.42; In 35: 2.56 0.10 -2.66; Ga 48: -0.81 3.45 -1.20; O 70: 0.76 -0.38 -3.68; In 41: 1.70 -0.18 3.44; O 143: -0.11 2.78 -2.74", "about_this_form": ["In r²SCAN this form's highest filled level lies 0.3 to 0.7 eV under the conduction edge. "], "nuclei": [{"nucleus": "¹⁷O of atom 76", "is": "the most changed O within 4 Å", "neighbours_(and_how_many_O_each_metal_has)": "Ga at 1.88 Å (4 O), Zn at 2.14 Å (4 O), In at 2.14 Å (5 O), In at 2.18 Å (6 O)", "from_the_defect_Å": 2.6, "in_the_perfect_film": "Ga at 1.86 Å (4 O), In at 2.14 Å (6 O), Zn at 2.15 Å (5 O), In at 2.17 Å (6 O)", "moved_from_there_Å": 0.17, "in_the_perfect_film_in_r²SCAN": {"C_Q_MHz": 4.2, "η": 0.49}, "C_Q_MHz": {"r²SCAN": 3.17, "LAK": 2.98, "HSE06": 3.36}, "η": {"r²SCAN": 0.7, "LAK": 0.7, "HSE06": 0.68}}, {"nucleus": "⁶⁷Zn of atom 64", "is": "a metal with a share of the trapped electrons", "neighbours": "O at 2.07, 2.14, 2.19 and 2.27 Å; nearest metal Zn at 2.73 Å", "from_the_defect_Å": 1.46, "in_the_perfect_film": "O at 1.94, 2.00, 2.09, 2.12 and 2.15 Å; nearest metal In at 2.77 Å", "moved_from_there_Å": 0.5, "s_electrons_gained_in_r²SCAN": 0.06, "in_the_perfect_film_in_r²SCAN": {"C_Q_MHz": 16.8, "η": 0.55}, "C_Q_MHz": {"r²SCAN": -9.1, "LAK": -9.8, "HSE06": -9.7}, "η": {"r²SCAN": 0.9, "LAK": 0.77, "HSE06": 0.74}}], "other_atoms_within_4_Å": {"columns": "the atom (and its neighbours), its distance from the defect in Å, C_Q in MHz in the perfect film in r²SCAN, the same here in r²SCAN, LAK and HSE06, and η here in r²SCAN", "rows": ["Zn 69 (3 O, was 4 O) 1.44 29.1 -17.8 -18.5 -18.6 0.98", "In 33 (5 O, was 6 O) 2.36 -197 -221 -219 -234 0.86", "In 19 (5 O, was 6 O) 2.63 131 174 171 180 0.43", "O 125 (In3Zn) 2.64 -2.62 2.58 2.35 2.74 0.29", "O 96 (In2Zn2) 2.81 -2.07 -2.93 -2.63 -3.16 0.82", "O 82 (In2GaZn2) 2.91 2.14 2.63 2.43 2.79 0.76", "O 156 (In2GaZn) 3.11 2.65 2.85 2.67 2.95 0.33", "O 140 (In3Ga) 3.16 4.02 4.17 3.88 4.40 0.47", "O 135 (In3) 3.17 4.94 5.10 4.64 5.40 0.72", "O 144 (In3Zn) 3.18 -1.44 -2.29 -2.21 -2.31 0.58", "O 146 (In2GaZn) 3.40 3.05 3.08 2.90 3.26 0.72", "O 160 (In4) 3.45 -3.31 3.73 3.50 3.91 0.66", "Zn 67 (6 O) 3.62 -17.2 16.3 16.7 16.4 0.93", "In 31 (4 O) 3.68 -140 -120 -118 -126 0.71", "O 162 (InGa2, was In2Ga2) 3.68 4.71 4.68 4.40 4.86 0.26", "In 39 (6 O) 3.68 156 171 169 181 0.58", "In 35 (5 O) 3.69 -246 -215 -214 -230 0.23", "Ga 48 (4 O) 3.74 11.5 11.0 10.9 11.3 0.82", "O 70 (In3) 3.78 6.24 6.19 5.72 6.51 0.18", "In 41 (6 O) 3.85 162 147 147 154 0.02", "O 143 (In2Ga) 3.90 6.15 6.06 5.66 6.30 0.27"]}, "run_times": ["r²SCAN ground state, with core levels and field gradients, in VASP, 2 runs (167 to 168 atoms): 418 to 690 s each on 16 vCPUs (AMD EPYC).", "LAK ground state, with core levels and field gradients, in VASP (167 atoms): 943 s on 16 vCPUs (AMD EPYC).", "HSE06 ground state, with core levels and field gradients, in VASP (167 atoms): 3,351 s on 16 vCPUs (AMD EPYC)."]}